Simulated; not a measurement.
{"formula": "TiMoCo6", "space_group": "Pmm2", "property": "Bader charges", "method": {"name": "r²SCAN, with Bader's analysis of the density", "program": "our DFT code", "known_error": "In our tests on over 100 crystals, our DFT code's and VASP's mean charges of an element differed by 0.01 e in the median, and by about 0.3 e at most, in perchlorates, where our DFT code's match a calculation with all the electrons."}, "notes": ["Sites are numbered by element in the order of the structure's list, and are given only where an element's atoms differ by 0.05 e or more.", "A Bader charge is not an oxidation state: in a salt it's usually smaller, and in an alloy it also counts how the atoms share the space.", "Our own script averages the atoms' charges, and gives any maximum of the density on a bond between two like atoms of a non-metal or metalloid to those atoms.", "Electrons between the atoms, as in an electride, count as an atom's unless the density has a maximum there.", "The remaining notes are on the crystal's structure and ground state.", "r²SCAN puts the magnetic metals Cr, Fe and Co too low in energy beside many of their compounds, so one that has been made can seem unstable, most of all where that element is among its competing phases.", "r²SCAN can give a metal moments that are too large, or that the real one lacks, and can choose the wrong order."], "structure": {"cell": {"a": 4.141, "b": 4.978, "c": 4.611}, "sites": [["Ti", "1a", 0, 0, 0], ["Mo", "1d", 0.5, 0.5, 0.2426], ["Co", "1b", 0, 0.5, 0.9368], ["Co", "1c", 0.5, 0, 0.3056], ["Co", "2g", 0, 0.2599, 0.473], ["Co", "2h", 0.5, 0.2395, 0.7679]], "relaxed_in": "r²SCAN", "starting_structure": "a calculated one, made by putting other elements into a structure from the Materials Project or the Crystallography Open Database and relaxing it with the learned potential PET-OMat"}, "values": {"mean_charges_e": {"Ti": 1.39, "Mo": 0.52, "Co": -0.32}, "charges_of_unlike_sites_e": {"Co1": -0.41, "Co2": -0.44, "Co3": -0.26, "Co4": -0.27}, "mean_basin_volumes_Å3": {"Ti": 9.1, "Mo": 13.8, "Co": 12.0}}, "ground_state": {"method": "r²SCAN", "program": "our DFT code", "energy_above_hull_meV_per_atom": 95, "magnetic_order": "antiferromagnetic"}, "run_times": {"this_property": ["Our DFT code, r²SCAN single point with Bader charges (16 atoms, 480 k-points, spin-polarised): 68 s on 16 vCPUs (AMD EPYC)."]}}